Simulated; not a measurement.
{"material": "amorphous Ta₂O₅", "defect": "V in place of Ta", "method": "These results are calculated by density functional theory, in the hybrid HSE06 unless a key names another functional. The film is modelled by 6 periodic cells, with no surface, which were chosen from 8 for a low energy and a wide gap. First the learned potential PET-MAD-S 1.6 quenched them from the melt at about 70 K/ps, with springs to keep hot anions from pairing. r²SCAN then aged each by keeping whichever of over 100 local disturbances lowered it, and r²SCAN+rVV10 relaxed it to zero stress. Plain r²SCAN then relaxed its atoms once more. Each site is a random Ta atom of a cell. The film only relaxes about the defect, and isn't melted or annealed with it, so an impurity that was there during growth may be bonded otherwise. Our plane-wave PAW DFT code relaxed each charge at fixed volume and spin, first in r²SCAN (500 eV) from distorted starts and from the neighbouring charges' structures, and then in HSE06 (450 eV) from the best of those, at Γ. Spin–orbit coupling and zero-point motion are left out. Charged cells have Kumagai and Oba's correction, and vertical levels that of Gake et al., both in our own code, with the film's dielectric constants from perturbation theory in r²SCAN, at Γ in one to three of its cells.", "known_error": "In our tests, mostly on vacancies, H and main-group guests in oxides and nitrides, a site's thermodynamic level in HSE06 moved by 0.05 eV in VASP at the same structures (root mean square), by 0.2 in a cell four times as large, and by 0.2 with 60% more starts, which moved a mean of six sites by 0.1. Most hardly moved, and a few by 1 eV or more. Those starts moved HSE06's vertical levels by 0.4 eV, and formation energies in both HSE06 and r²SCAN by 0.2, apart from two sites in Si₃N₄. Where we compared them, HSE06's gaps of such cells lay from about 1.5 eV under measured ones (SiO₂ and AlN) to about 1 over (Nb₂O₅), so whether a level near an edge is in a real film's gap isn't settled.", "check_against_measurements": "In HSE06, eleven vertical levels in amorphous oxides were 0.9 eV from measured absorption, photoemission and detrapping energies (root mean square), which misses our bar of 0.6, though an absorption also has the attraction that these leave out. The error in a change was 1.2 eV, against 2.1 for predicting none. HSE06's thermodynamic levels in two silicate glasses failed against redox potentials in melts: under 80% of pairs were in order, and changes were worse than predicting none. A melt compensates each charge and these cells don't, and the errors follow the defect's charge, by about 1 eV for each unit.", "definitions": "A level is the Fermi level at which two relaxed charges are equal in energy, whatever barrier lies between them. A vertical level keeps the atoms of its first charge, and has no attraction between electron and hole. Each method's edges are its own highest filled and lowest empty levels of the same cell with nothing added. They can be tail states, and they and the film's own traps can lie on the miscoordinated atoms that a fast quench leaves. U is the level at which a charge gains an electron less that at which it loses one. It is given only at sites where every carrier is on or beside the defect, and the spin on the V changes in both steps with no bond between anions made or broken, so its mean needn't be the difference of the mean levels. A carrier counts as spread if under about half of it lies in a sphere of 15 atoms' volume. So small a cell can't hold a shallow, hydrogen-like state. A state with no unpaired electron is spin-restricted. Each method has its own state of each charge, which is the lowest that it found, except that one with a spread carrier has to be 0.7 eV lower to count, and one with a carrier trapped elsewhere 0.5 eV. Charges that weren't tried can be lower, as the film itself can trap further carriers. A bond is any contact within 0.45 Å of the covalent radii's sum that no third atom bridges at over 80°. Formation energies have the Fermi level at the method's own valence edge, and exchange atoms with bcc V and bcc Ta. They leave out what the glass itself gained, where undoing the defect shows a gain. If the V held all the change, its formal valence would be the charge plus 5. An atom's spin or share is that in its Voronoi cell.", "charges_tried": ["+1", "0", "−1", "−2", "−3"], "site": "1 of 6", "place_angstrom": [2.12, 6.02, 9.21], "bonds_of_the_Ta_that_was_there_in_r2scan": "O at 1.87, O at 1.87, O at 1.92, O at 2.05, O at 2.13, O at 2.30 Å", "the_host_cells_atoms_by_number_of_bonds_in_r2scan": {"O": {"2": 53, "3": 22}, "Ta": {"5": 9, "6": 20, "7": 1}}, "structure_before_relaxing_made_from_the_r2scan_host": {"lattice_angstrom": [[11.413, -0.349, -0.217], [-0.349, 11.32, 0.13], [-0.217, 0.13, 11.125]], "positions_angstrom": {"O1": [8.39, 8.03, 9.64], "O2": [5.21, 3.06, 1.51], "O3": [7.69, 10.3, 8.72], "O4": [4.25, 1.83, 8.13], "O5": [6.27, 1.08, 4.28], "O6": [5.85, 6.81, 9.1], "O7": [4.13, 5.44, 6.31], "O8": [10.69, 1.02, 4.06], "O9": [8.63, 0.53, 6.04], "O10": [5.92, 9.08, 10.5], "O11": [3.2, 9.25, 10.87], "O12": [-0.06, 3.34, 7.17], "O13": [9.57, 10.36, 0.02], "O14": [6.86, 10.73, 1.04], "O15": [0.57, 10.47, 2.25], "O16": [1.5, 1.7, 1.94], "O17": [8.65, 8.27, 1.44], "O18": [6.28, 3.87, 9.94], "O19": [6.14, 5.51, 0.68], "O20": [3.11, 7.39, 8.04], "O21": [9.28, 5.94, 2.8], "O22": [1.87, -0.03, 10.65], "O23": [9.98, 3.54, 9.46], "O24": [7.25, 4.32, 3.04], "O25": [9.88, 3.52, 2.8], "O26": [8.43, 2.85, 4.96], "O27": [3.79, 1.83, 3.54], "O28": [4.26, 0.06, 5.82], "O29": [0.79, 9.4, 8.11], "O30": [2.76, 4.32, 2.14], "O31": [4.85, 0.27, 10.2], "O32": [7.99, 2.65, 7.74], "O33": [5.07, 8.6, 1.82], "O34": [8.62, 4.3, 0.26], "O35": [10.56, 4.83, 5.13], "O36": [10.38, 7.06, 7.51], "O37": [-0.1, 9.56, 10.89], "O38": [4.64, -0.11, 1.82], "O39": [7.36, 7.9, 7.12], "O40": [9.51, 7.58, 5.26], "O41": [2.03, 5.76, 4.74], "O42": [10.84, 8.05, 3.03], "O43": [1.51, 5.67, 7.2], "O44": [3.31, 2.27, -0.01], "O45": [3.38, 6.04, 10.67], "O46": [-0.06, 10.22, 5.11], "O47": [5.37, 9.81, 4.08], "O48": [7.79, 2.05, 1.37], "O49": [1.08, 4.5, 9.56], "O50": [0.58, 5.94, 2.25], "O51": [5.66, 3.14, 6.14], "O52": [4.26, 6.37, 3.05], "O53": [8.23, 5.36, 8.29], "O54": [10.3, 0.76, 1.53], "O55": [6.51, 0.71, 7.27], "O56": [1.75, 1.97, 8.68], "O57": [1.31, 8.18, 5.63], "O58": [0.87, 3.44, 4.14], "O59": [4.16, 7.89, 5.22], "O60": [0.0, 1.75, 10.65], "O61": [-0.08, 3.71, 1.16], "O62": [7.08, 7.5, 3.71], "O63": [2.76, 10.75, 8.67], "O64": [1.24, 7.51, 9.92], "O65": [10.34, 6.47, 0.13], "O66": [8.16, 1.45, 9.95], "O67": [2.15, 7.98, 2.87], "O68": [8.76, 9.84, 3.85], "O69": [7.89, 5.47, 5.55], "O70": [9.85, 9.88, 6.76], "O71": [5.2, 9.53, 7.87], "O72": [10.32, 0.97, 8.2], "O73": [2.59, 10.44, 4.03], "O74": [3.85, 4.58, 8.75], "O75": [2.52, 3.27, 6.22], "Ta76": [1.1, 9.34, 3.69], "Ta77": [3.37, 2.61, 1.91], "Ta78": [4.61, 0.02, 3.74], "Ta79": [1.64, 9.44, 9.86], "Ta80": [-0.04, 2.52, 2.77], "Ta81": [3.16, 1.22, 9.7], "Ta82": [8.88, 4.51, 4.22], "Ta83": [5.29, 7.96, 3.55], "Ta84": [5.01, 10.03, 0.52], "Ta85": [5.13, 5.49, 10.12], "Ta86": [-0.27, 8.85, 6.7], "Ta87": [9.63, 10.88, 5.09], "Ta88": [9.72, 8.22, -0.1], "Ta89": [4.08, 3.7, 7.03], "Ta90": [6.92, 3.82, 1.33], "Ta91": [2.92, 6.97, 6.23], "Ta92": [0.11, 2.85, 9.08], "Ta93": [0.8, 4.33, 5.88], "Ta94": [10.36, 4.92, 1.32], "Ta95": [4.39, 11.24, 7.65], "Ta96": [8.16, 3.8, 9.28], "Ta97": [2.38, 6.06, 2.94], "Ta98": [8.63, 6.63, 6.84], "Ta99": [8.56, 0.57, 0.56], "Ta100": [8.53, 0.69, 8.09], "Ta101": [6.61, 8.67, 8.83], "Ta102": [0.32, 0.05, 0.55], "Ta103": [9.0, 7.9, 3.32], "Ta104": [7.01, 1.89, 5.72], "V105": [2.12, 6.02, 9.21]}}, "gap_in_hse06_ev": 4.85, "gap_in_r2scan_ev": 3.75, "levels": [{"charges": "+1/0", "above_valence_edge_in_hse06_ev": 0.54, "below_conduction_edge_in_hse06_ev": 4.31, "above_valence_edge_in_r2scan_ev": 0.39, "notes_on_hse06": ["Here the spin changes on the atoms beside the V, and hardly on the V itself."]}, {"charges": "0/−1", "above_valence_edge_in_hse06_ev": 2.68, "below_conduction_edge_in_hse06_ev": 2.18, "above_valence_edge_in_r2scan_ev": 2.36}, {"charges": "−1/−2", "above_valence_edge_in_hse06_ev": 3.4, "below_conduction_edge_in_hse06_ev": 1.45, "above_valence_edge_in_r2scan_ev": 2.9}, {"charges": "−2/−3", "above_valence_edge_in_hse06_ev": 4.68, "below_conduction_edge_in_hse06_ev": 0.17, "above_valence_edge_in_r2scan_ev": 3.8}], "vertical_levels": [{"from_charge": "+1", "to_charge": "0", "above_valence_edge_in_hse06_ev": 2.36, "below_conduction_edge_in_hse06_ev": 2.49}, {"from_charge": "0", "to_charge": "−1", "above_valence_edge_in_hse06_ev": 4.15, "below_conduction_edge_in_hse06_ev": 0.7}, {"from_charge": "−1", "to_charge": "0", "above_valence_edge_in_hse06_ev": 1.39, "below_conduction_edge_in_hse06_ev": 3.46}, {"from_charge": "−1", "to_charge": "−2", "above_valence_edge_in_hse06_ev": 4.72, "below_conduction_edge_in_hse06_ev": 0.14}, {"from_charge": "−2", "to_charge": "−1", "above_valence_edge_in_hse06_ev": 2.1, "below_conduction_edge_in_hse06_ev": 2.76}, {"from_charge": "−3", "to_charge": "−2", "above_valence_edge_in_hse06_ev": 3.57, "below_conduction_edge_in_hse06_ev": 1.28}], "u_by_charge_in_hse06_ev": {"−1": 0.73, "−2": 1.28}, "states_in_hse06": [{"charge": "+1", "unpaired_electrons": 1, "carriers": "on or beside the defect", "lowest_of_the_charges_tried_at_fermi_levels": "below 0.54 eV", "formation_energy_in_r2scan_ev": 1.93, "correction_included_in_hse06_ev": -0.03, "bonds_of_the_added_V": "O at 1.64, O at 1.72, O at 1.80, O at 1.81, O at 2.13 Å", "atoms_with_most_spin": [{"atom": "O49", "spin": 0.79, "from_the_added_atom_angstrom": 1.8, "bonds": "V at 1.81, Ta at 2.39 Å"}, {"atom": "O43", "spin": 0.21, "from_the_added_atom_angstrom": 2.1, "bonds": "Ta at 2.04, V at 2.13, Ta at 2.17 Å"}], "other_minima": [{"uncorrected_energy_over_this_in_hse06_ev": -0.47, "unpaired_electrons": 1, "carriers": "some trapped elsewhere in the film"}, {"uncorrected_energy_over_this_in_hse06_ev": 0.15, "unpaired_electrons": 1}], "unpaired_electrons_tried_in_either_method": [1], "starts": {"HSE06": 4, "r²SCAN": 9}, "largest_force_ev_per_angstrom": 0.042, "relaxed_positions_of_atoms_that_moved_over_0.15_angstrom": {"O7": [4.08, 5.44, 6.47], "O18": [6.44, 3.87, 10.07], "O19": [5.92, 5.43, 0.65], "O20": [2.95, 7.46, 8.08], "O24": [7.31, 4.38, 2.91], "O45": [3.26, 6.05, 10.33], "O49": [1.16, 4.77, 9.2], "O56": [1.79, 2.14, 8.76], "O74": [4.19, 4.21, 8.8], "Ta92": [0.0, 2.69, 8.97], "V105": [2.03, 6.35, 9.16]}}, {"charge": "0", "unpaired_electrons": 0, "lowest_of_the_charges_tried_at_fermi_levels": "above 0.54 eV and below 2.68 eV", "formation_energy_in_r2scan_ev": 2.32, "bonds_of_the_added_V": "O at 1.64, O at 1.68, O at 1.76, O at 1.84, O at 2.40 Å", "unpaired_electrons_tried_in_either_method": [0], "starts": {"HSE06": 1, "r²SCAN": 8}, "largest_force_ev_per_angstrom": 0.015, "relaxed_positions_of_atoms_that_moved_over_0.15_angstrom": {"O4": [4.21, 1.65, 8.07], "O7": [4.01, 5.56, 6.83], "O16": [1.59, 1.84, 2.15], "O18": [6.51, 3.91, 10.08], "O19": [5.89, 5.45, 0.62], "O20": [2.73, 7.97, 8.14], "O22": [1.84, -0.16, 10.44], "O24": [7.31, 4.38, 2.9], "O29": [0.58, 9.63, 8.15], "O34": [8.72, 4.39, 0.33], "O41": [2.03, 5.82, 4.95], "O43": [1.45, 5.82, 7.38], "O44": [3.3, 2.05, 0.11], "O45": [3.26, 6.06, 10.08], "O49": [1.02, 4.65, 9.63], "O53": [8.37, 5.32, 8.22], "O56": [1.84, 2.16, 8.79], "O59": [4.13, 7.83, 5.36], "O64": [0.99, 7.38, 9.89], "O70": [9.73, 9.93, 6.7], "O74": [4.24, 4.01, 8.97], "O75": [2.48, 3.4, 6.32], "Ta79": [1.75, 9.26, 9.68], "Ta91": [2.85, 7.14, 6.47], "Ta97": [2.36, 6.06, 3.12], "Ta102": [0.36, -0.12, 0.42], "V105": [1.74, 6.05, 9.19]}}, {"charge": "−1", "unpaired_electrons": 1, "carriers": "on or beside the defect", "lowest_of_the_charges_tried_at_fermi_levels": "above 2.68 eV and below 3.40 eV", "formation_energy_in_r2scan_ev": 4.68, "correction_included_in_hse06_ev": 0.15, "bonds_of_the_added_V": "O at 1.69, O at 1.86, O at 1.87, O at 1.99, O at 2.05 Å", "atoms_with_most_spin": [{"atom": "V105", "spin": 0.95}], "other_minima": [{"uncorrected_energy_over_this_in_hse06_ev": 0.1, "unpaired_electrons": 1}], "unpaired_electrons_tried_in_either_method": [1], "starts": {"HSE06": 2, "r²SCAN": 8}, "largest_force_ev_per_angstrom": 0.033, "relaxed_positions_of_atoms_that_moved_over_0.15_angstrom": {"O4": [4.23, 1.69, 8.06], "O7": [4.06, 5.44, 6.49], "O18": [6.45, 3.85, 10.13], "O19": [5.94, 5.47, 0.64], "O20": [2.91, 7.53, 8.06], "O45": [3.28, 6.03, 10.3], "O74": [4.27, 4.17, 8.8], "V105": [1.85, 6.23, 9.13]}}, {"charge": "−2", "unpaired_electrons": 2, "carriers": "on or beside the defect", "lowest_of_the_charges_tried_at_fermi_levels": "above 3.40 eV and below 4.68 eV", "formation_energy_in_r2scan_ev": 7.58, "correction_included_in_hse06_ev": 0.46, "bonds_of_the_added_V": "O at 1.90, O at 1.91, O at 1.94, O at 2.01, O at 2.33, O at 2.38 Å", "atoms_with_most_spin": [{"atom": "V105", "spin": 1.81}], "unpaired_electrons_tried_in_either_method": [0, 2], "starts": {"HSE06": 3, "r²SCAN": 11}, "largest_force_ev_per_angstrom": 0.027, "relaxed_positions_of_atoms_that_moved_over_0.15_angstrom": {"O18": [6.36, 3.85, 10.07], "O43": [1.41, 5.71, 7.06], "O49": [1.2, 4.41, 9.47], "O56": [1.73, 1.82, 8.66], "O74": [4.0, 4.46, 8.78]}}, {"charge": "−3", "unpaired_electrons": 3, "carriers": "on or beside the defect", "lowest_of_the_charges_tried_at_fermi_levels": "above 4.68 eV", "formation_energy_in_r2scan_ev": 11.38, "correction_included_in_hse06_ev": 0.9, "bonds_of_the_added_V": "O at 2.00, O at 2.02, O at 2.09, O at 2.23, O at 2.23, O at 2.39 Å", "atoms_with_most_spin": [{"atom": "V105", "spin": 2.59}], "other_minima": [{"uncorrected_energy_over_this_in_hse06_ev": -0.01, "unpaired_electrons": 1, "carriers": "some trapped elsewhere in the film"}], "unpaired_electrons_tried_in_either_method": [1, 3], "starts": {"HSE06": 2, "r²SCAN": 14}, "largest_force_ev_per_angstrom": 0.012, "relaxed_positions_of_atoms_that_moved_over_0.15_angstrom": {"O18": [6.39, 3.82, 10.12], "O20": [3.05, 7.68, 7.96], "O43": [1.43, 5.75, 7.06], "O45": [3.48, 6.05, 10.81], "O49": [1.2, 4.31, 9.57], "O56": [1.71, 1.77, 8.64], "O74": [4.03, 4.42, 8.84], "Ta79": [1.63, 9.29, 9.85]}}]}